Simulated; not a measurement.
{"formula": "H3BO3", "space_group": "P3_2", "property": "refractive index and optical absorption", "method": {"name": "r²SCAN+rVV10 by independent particles, moved to HSE06's gap, without excitons, local fields, phonons or spin–orbit coupling", "program": "dft", "known_error": "In our tests on three crystals of molecules or rare-gas atoms the refractive index was 6 to 9% too high, partly because their relaxed cells are denser than the measured ones."}, "notes": ["Local fields, which are strong in a molecule or a molecular ion, would lower the index most along its bonds, and can halve the birefringence.", "The onsets rest on HSE06's gap, which is too narrow in such crystals, and leave out excitons, which lower a real edge and so take back much of that error, or reverse it. In our two tests, that gap lay 0.3 and 0.4 eV above the measured edge of absorption.", "The remaining notes are on the crystal's structure and ground state.", "In a crystal of molecules, the gap in r²SCAN+rVV10 was typically 35 to 45% narrower than by G₀W₀ in our tests."], "values": {"refractive_index_at_long_wavelengths": 1.47, "electronic_permittivity": 2.15, "refractive_index_at_589_nm": 1.47, "refractive_index_at_589_nm_by_polarisation": {"across c": 1.51, "along c": 1.39}, "birefringence_at_long_wavelengths": 0.121, "birefringence_at_589_nm": 0.124, "abbe_number": 93, "onset_of_direct_absorption_at_1_per_μm_eV": 9.16, "onset_above_band_gap_eV": 0.98, "onset_of_direct_absorption_at_10_per_μm_eV": 9.72, "direct_absorption_at_589_nm_per_μm": 0, "efficiency_of_an_ideal_solar_cell_0.5_μm_thick_by_direct_absorption_percent": 0.0}, "measured": ["Measured on B(OH)3 (sassolite, triclinic, P-1): refractive index 1.456 (single crystal, at 589 nm, middle principal value).", "Measured on B(OH)3 (sassolite, triclinic, P-1): refractive index 1.337 (single crystal, at 589 nm, least principal value).", "Measured on H3BO3 (P-1): refractive index 1.461 (at 589 nm, middle principal value, triclinic).", "Measured on BO3H3 (P-1): refractive index 1.456 (at 589 nm, middle principal value).", "Measured on BO3H3 (P-1): refractive index 1.34 (at 589 nm, least principal value).", "Measured on B(OH)3 (sassolite, triclinic, P-1): refractive index 1.34 (single crystal, at 589 nm, least principal value).", "Measured on B(OH)3 (sassolite, triclinic, P-1): refractive index 1.461 (single crystal, at 589 nm, middle principal value).", "Measured on H3BO3 (sassolite, P-1): size of the birefringence 0.119."], "structure": {"cell": {"a": 6.956, "c": 8.729}, "sites": [["H", "3a", 0.0203, 0.1598, 0.0115], ["H", "3a", 0.1182, 0.7196, 0.6667], ["H", "3a", 0.1884, 0.428, 0.6778], ["H", "3a", 0.4066, 0.0793, 0.6815], ["H", "3a", 0.382, 0.2299, 1.0025], ["H", "3a", 0.4999, 0.0516, 0.3465], ["B", "3a", 0.1453, 0.1234, 0.6868], ["B", "3a", 0.5422, 0.3561, 0.3307], ["O", "3a", 0.0052, 0.2482, 0.354], ["O", "3a", 0.0399, 0.5561, 0.6577], ["O", "3a", 0.0763, 0.7267, 0.0218], ["O", "3a", 0.106, 0.0814, 0.0159], ["O", "3a", 0.4146, 0.1297, 0.337], ["O", "3a", 0.5461, 0.3148, -0.0005]], "relaxed_in": "r²SCAN+rVV10", "starting_structure": "a measured one from the Crystallography Open Database"}, "ground_state": {"method": "r²SCAN+rVV10", "program": "dft", "energy_above_hull_meV_per_atom": 0, "magnetic_order": "none"}, "notes_on_the_results": {"notes": ["Every transition is moved up by 1.34 eV, which makes the least direct gap 8.19 eV, as in HSE06. That is also its band gap, to within 0.02 eV.", "The transition across r²SCAN+rVV10's least direct gap, at Γ, is forbidden or nearly so: its Kane energy 2|p|²/m is under 0.01 eV. The first transition at that point whose mean Kane energy is 1 eV or more lies 1.03 eV higher.", "Direct absorption that is under 1 per μm, but can still matter in a thick piece, begins at the least direct gap of 8.19 eV.", "Some polarisation reaches 1 per μm at 8.86 eV, and at 9.21 eV all of them do, a spread of 0.35 eV. By axis, it is first reached at 9.21 eV across c and 8.86 eV along c.", "Up to 15 eV, the mean ε₂, smoothed by 0.1 eV, has peaks of 4.2 at 11.3 eV and 1.6 at 14.0 eV.", "The remaining notes are on the crystal's structure and ground state.", "Its volume ends 11% smaller and its cell's c ends 9% shorter than in the measured structure from which it began. The calculation leaves out thermal and zero-point expansion."]}, "run_times": {"this_property": ["HSE06 single point with band energies (42 atoms, 18 k-points, bands at 3 k-points): 78 s on 16 vCPUs (Intel Xeon).", "r²SCAN+rVV10 single point with independent-particle optics (42 atoms, 4×4×4 k-mesh, 177 bands, k·p interpolation between the k-points): 20 s on 16 vCPUs (Intel Xeon).", "r²SCAN+rVV10 single point with independent-particle optics (42 atoms, 4×4×4 k-mesh, 1 k-point for the optics, 75 empty bands): 17 s on 16 vCPUs (Intel Xeon).", "Together these used 31 vCPU-minutes."]}}